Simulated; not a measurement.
{"formula": "C12H9N3O2S", "space_group": "P-1", "property": "spin–orbit splittings at the band edges", "method": {"name": "r²SCAN with spin–orbit coupling", "program": "dft", "known_error": "In our tests on 11 semiconductors with no atom heavier than tellurium, r²SCAN's split-off energies were typically 5% under the measured ones (in Carrier and Wei, arXiv:cond-mat/0403409), while its gaps are usually too narrow, and its spin splittings have had only one test against measurement (Sakano et al., arXiv:1205.3005)."}, "notes": ["The bands, and so the gap, were made self-consistent with spin–orbit coupling, with no atom moved.", "The crystal has an inversion, which with time reversal keeps every level twofold, so no band's spins are split.", "Coordinates of k are in the reciprocal axes of the conventional cell.", "The remaining notes are on the crystal's structure and ground state.", "In a crystal of molecules, the gap in r²SCAN+rVV10 was typically 35 to 45% narrower than by G₀W₀ in our tests."], "structure": {"cell": {"a": 7.171, "b": 8.732, "c": 9.579, "alpha": 81.41, "beta": 70.75, "gamma": 67.93}, "sites": [["C", "2i", 0.0035, 0.2032, 0.4983], ["C", "2i", 0.0328, 0.7059, 0.6267], ["C", "2i", 0.0986, 0.7267, 0.3616], ["C", "2i", 0.1559, 0.6943, 0.9679], ["C", "2i", 0.1763, 0.54, 0.6177], ["C", "2i", 0.2365, 0.5664, 0.3487], ["C", "2i", 0.279, 0.471, 0.4746], ["C", "2i", 0.2974, 0.8889, 0.891], ["C", "2i", 0.3072, 0.7451, 0.9825], ["C", "2i", 0.3433, 0.3007, 0.7286], ["C", "2i", 0.4189, 0.3057, 0.4659], ["C", "2i", 0.4502, 0.2198, 0.593], ["H", "2i", 0.0648, 0.8018, 0.2662], ["H", "2i", 0.1135, 0.0773, 0.4887], ["H", "2i", 0.1041, 0.5919, 0.0156], ["H", "2i", 0.3142, 0.5088, 0.2418], ["H", "2i", 0.3688, 0.2362, 0.8305], ["H", "2i", 0.3923, 0.9653, 0.8722], ["H", "2i", 0.4112, 0.6885, 0.0496], ["H", "2i", 0.4443, 0.9072, 0.4081], ["H", "2i", 0.4995, 0.2493, 0.3587], ["O", "2i", 0.2107, 0.3107, 0.1008], ["O", "2i", 0.24, 0.036, 0.2261], ["N", "2i", 0.0648, 0.8068, 0.8723], ["N", "2i", 0.1525, 0.9263, 0.8222], ["N", "2i", 0.2108, 0.4545, 0.7422], ["S", "2i", 0.1145, 0.2034, 0.2008]], "relaxed_in": "r²SCAN+rVV10", "starting_structure": "a measured one from the Crystallography Open Database"}, "values": {"r²SCAN_gap_without_the_coupling_eV": 3.17, "r²SCAN_gap_with_the_coupling_eV": 3.17, "valence_top_at": "near k = (0.46, 0.42, 0.54)", "conduction_bottom_at": "Γ", "valence_spin_splitting_meV": 0, "valence_spin_splitting_coefficient_α_eV_Å": 0, "conduction_spin_splitting_meV": 0, "conduction_spin_splitting_coefficient_α_eV_Å": 0}, "ground_state": {"method": "r²SCAN+rVV10", "program": "dft", "energy_above_hull_meV_per_atom": 300, "magnetic_order": "none"}, "notes_on_the_results": {"notes": ["Without the coupling, neither edge is a threefold level that lies clear of the other bands, so no split-off energy is given."]}, "run_times": {"this_property": ["r²SCAN single point, 2 runs (54 atoms): 10 s (18 k-points) and 28 s (90 k-points) on 16 vCPUs (Intel Xeon).", "r²SCAN single point with band energies, 2 runs (54 atoms, 18 k-points): 17 s (bands at 37 k-points) and 26 s (bands at 93 k-points) on 16 vCPUs (Intel Xeon).", "r²SCAN+SOC single point with band energies (54 atoms, 18 k-points, with a search for the band edges over many further k-points): 37 s on 16 vCPUs (Intel Xeon).", "Together these used 31 vCPU-minutes."]}}